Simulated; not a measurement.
{"formula": "Ba(H2PO2)2", "space_group": "Ccce", "property": "electronic permittivity and Born charges", "method": {"name": "HSE06 perturbation theory, with the ions held, on the structure from r²SCAN+rVV10", "program": "dft", "known_error": "In our tests of HSE06 on 19 crystals without moments, the electronic permittivity was typically 2% from the measured one, and at worst 35% too low, but no tested crystal was molecular or hydrogen-bonded."}, "notes": ["The indices and the reflectance, at normal incidence, hold well below the gap and above the vibrations, and the polarisability is by Clausius and Mossotti's relation. A single permittivity is a mean over directions, and the single index and the reflectance follow from the mean electronic permittivity. The principal indices are listed lowest first, and the birefringence is their spread.", "Tensors have x along a and y in the plane of a and b, and a Born tensor is that of the atom at its site's listed position, with a row for each direction of the field.", "The structure's stability wasn't tested in HSE06.", "The remaining notes are on the crystal's structure and ground state.", "The gap in r²SCAN+rVV10 is typically 20 to 30% too narrow, by our tests."], "structure": {"origin_choice": 2, "cell": {"a": 6.259, "b": 15.062, "c": 6.125}, "sites": [["Ba", "4a", 0, 0.25, 0.25], ["H", "16i", 0.1208, 0.0436, 0.6195], ["P", "8f", 0, 0.6021, 0.25], ["O", "16i", 0.1497, 0.1543, 0.896]], "relaxed_in": "r²SCAN+rVV10", "starting_structure": "a measured one from the Crystallography Open Database"}, "values": {"electronic_permittivity": 2.6, "refractive_index": 1.61, "principal_refractive_indices": [1.603, 1.612, 1.624], "birefringence": 0.021, "reflectance_below_the_gap": 0.055, "electronic_polarisability_Å3_per_formula_unit": 12.0, "electronic_permittivity_tensor": [[2.64, 0, 0], [0, 2.57, 0], [0, 0, 2.6]], "born_charges_e": [{"site": "Ba", "mean": 2.67, "tensor": [[2.8, 0, 0], [0, 2.44, 0], [0, 0, 2.78]]}, {"site": "H", "mean": -0.26, "tensor": [[-0.24, 0.07, 0.06], [0.06, -0.29, -0.09], [0.03, -0.08, -0.26]]}, {"site": "P", "mean": 2.44, "tensor": [[2.49, 0, -0.58], [0, 2.38, 0], [-0.7, 0, 2.45]]}, {"site": "O", "mean": -1.63, "tensor": [[-1.71, -0.46, -0.3], [-0.47, -1.51, -0.45], [-0.34, -0.44, -1.66]]}]}, "ground_state": {"method": "r²SCAN+rVV10", "program": "dft", "energy_above_hull_meV_per_atom": 53, "magnetic_order": "none"}, "notes_on_the_results": {"notes": ["Light that passes straight through the layers has indices of 1.612 and 1.624, which differ by 0.012."]}, "run_times": {"this_property": ["HSE06 single point (22 atoms, 15 k-points): 10 s on 16 vCPUs (AMD EPYC).", "HSE06 DFPT permittivity and Born charges with their ground state (22 atoms, 15 k-points, further k-points of its own for the field's response): 47 s on 16 vCPUs (AMD EPYC).", "Together these used 15 vCPU-minutes."]}}